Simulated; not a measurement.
{"formula": "Ti6Si2B", "space_group": "P-62m", "property": "surface energy and work function", "of": {"face": "(1 1 -2 0)", "terminations": ["2 Ti, with Si2B at 0.81 Å beneath it as cut", "Ti, with 2 Ti at 0.26 Å beneath it as cut"]}, "method": {"name": "r²SCAN on a slab", "program": "dft", "known_error": "In our r²SCAN tests, work functions were 0.2 eV too low on average and up to 0.7 (37 faces of 16 crystals), and five elements' mean surface energies within 21% of measurement; compounds' are untested."}, "notes": ["The surface stress is rough: in our test on one face of a metal, it went from 0.8 to 1.9 N/m with the mesh and the thickness.", "The cut breaks 25.8 Ti–Ti (2.88 to 2.95 Å), 20.6 Ti–Si (2.64 to 2.65 Å) and 2.6 Ti–B (2.71 Å) bonds per nm², for the two new faces together.", "The slab's two sides differ, so its energy and stress are their means, and any pair of numbers is in the order of the terminations.", "The slab is bare and stoichiometric. A learned potential (PET-OMat) chose its cut and starting positions, from which r²SCAN relaxed it, with its middle held. A reconstruction may have been missed, and no other thickness was tried."], "values": {"mean_surface_energy_J_per_m2": 2.4, "work_function_eV": [3.72, 3.89], "mean_tensile_surface_stress_averaged_over_directions_N_per_m": 2.0, "outer_atoms_move_out_from_slab_middle_A": [{"Ti": -0.06}, {"Ti": 0.07}]}, "structure": {"cell": {"a": 6.771, "c": 3.305}, "sites": [["Ti", "3f", 0.2386, 0, 0], ["Ti", "3g", 0.5998, 0, 0.5], ["Si", "2c", "1/3", "2/3", 0], ["B", "1b", 0, 0, 0.5]], "relaxed_in": "r²SCAN", "starting_structure": "a measured one from the Crystallography Open Database", "slab": {"atoms": 36, "thickness_A": 13.5, "surface_cell": {"a": 3.31, "b": 11.73, "gamma": 90.0}}}, "ground_state": {"method": "r²SCAN", "program": "dft", "energy_above_hull_meV_per_atom": 0, "magnetic_order": "none"}, "run_times": {"this_property": ["The learned potential PET-OMat, first guess at the structure, which DFT may not use (9 atoms): 9 s on 4 vCPUs (AMD EPYC).", "The learned potential PET-OMat, screening and relaxations of candidate slabs, 3 runs (at most 112 atoms): from 41 s (1 face) to 3.8 min (9 faces) on 16 vCPUs (AMD EPYC), summing to 5.6 min.", "r²SCAN relaxation in a fixed cell, 3 runs (cell with vacuum): from 45 s (36 atoms, 36 k-points, 6 steps) to 59 s (27 atoms, 66 k-points, 5 steps) on 16 vCPUs (AMD EPYC), summing to 2.7 min.", "r²SCAN single point, 3 runs (cell with vacuum): from 31 s (36 atoms, 64 k-points) to 59 s (27 atoms, 136 k-points) on 16 vCPUs (AMD EPYC), summing to 2.3 min.", "r²SCAN single point, 3 runs (9 atoms): from 23 s (1,280 k-points) to 84 s (1,632 k-points) on 4 vCPUs (AMD EPYC), summing to 2.8 min.", "Together these used 3.0 vCPU-hours.", "These runs were for 3 cuts of its faces together."]}}